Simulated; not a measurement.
{"formula": "AgCu2F6", "space_group": "P2_1/c", "property": "effective masses", "method": {"name": "r²SCAN without spin–orbit coupling or phonons, as the bare bands' conductivity masses, averaged over each edge's carriers at 300 K", "program": "The DFT code and BoltzTraP2 26.3.1"}, "notes": ["A carrier's mass is the harmonic mean over directions.", "The distance to the next band is the least at one k-point, among the states within 0.1 eV of the edge.", "The moments are held in their order, which a real crystal may have lost at 300 K. Another order, even of nearly the same energy, can halve or double a heavy mass.", "The remaining notes are on the crystal's structure and ground state.", "r²SCAN can choose the wrong magnetic order, or give one to a crystal that really has none."], "caution": "Some of these results are doubtful; see the notes after them.", "structure": {"cell": {"a": 4.755, "b": 4.683, "c": 10.713, "beta": 108.1}, "sites": [["Ag", "2a", 0, 0, 0], ["Cu", "4e", 0.3371, 0.0031, 0.3306], ["F", "4e", 0.0591, 0.2106, 0.8346], ["F", "4e", 0.2869, 0.6756, 0.9823], ["F", "4e", 0.4147, 0.198, 0.1885]], "relaxed_in": "r²SCAN", "starting_structure": "a calculated one from the Alexandria database"}, "values": {"electron_mass_mₑ": 11, "electron_masses_by_direction_mₑ": {"along b": 4.9, "at 9° from c": 19, "at 9° from the normal to the bc plane": 38}, "electron_density_of_states_mass_mₑ": 11, "effective_density_of_conduction_states_at_300_K_per_cm3": 8.6e+20, "distance_to_the_next_conduction_band_of_its_spin_eV": 0.0, "hole_mass_mₑ": 8.1, "hole_masses_by_direction_mₑ": {"at 9° from c": 6.9, "along b": 8.2, "at 9° from the normal to the bc plane": 9.6}, "hole_density_of_states_mass_mₑ": 5.7, "effective_density_of_valence_states_at_300_K_per_cm3": 3.4e+20, "distance_to_the_next_valence_band_of_its_spin_eV": 0.0}, "ground_state": {"method": "r²SCAN", "program": "dft", "energy_above_hull_meV_per_atom": 15, "magnetic_order": "antiferromagnetic"}, "notes_on_the_results": {"notes": ["The gap of these bands, 0.61 eV, is well under HSE06's, 2.78, but HSE06 can overstate the gaps of such compounds, so either may be the nearer.", "The magnetic cell is twice as large as the crystal's primitive cell. That folds the bands, so the next band can be the same one, brought from another wavevector.", "The remaining notes are on the crystal's structure and ground state.", "The crystal's relaxation began in space group P4_2/mnm with 18 atoms in the primitive cell, and didn't keep that symmetry.", "Against the structure on which the magnetic orders were first compared, the lowest one's relaxation strains the crystal by up to 7.1% and shifts atoms by up to 0.19 Å.", "Without a U, the gap in r²SCAN of a compound with moments on an open d shell can be several times too narrow."], "on_the_method": {"known_error": "We have no test on magnets or on bands as narrow as its electrons' and holes', whose masses depend strongly on the functional, and whose real carriers often hop as small polarons."}}, "run_times": {"this_property": ["r²SCAN single point with band energies, 7 runs (36 atoms, 256 k-points, spin-polarised): from 73 s (bands at 65 k-points) to 2.4 min (bands at 160 k-points) on 16 vCPUs (AMD EPYC), summing to 14 min.", "BoltzTraP2, band interpolation and Boltzmann transport (36 atoms, 16 bands, 277 irreducible k-points): 6 s on 4 vCPUs (AMD EPYC).", "Together these used 3.6 vCPU-hours."]}}